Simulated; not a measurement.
{"formula": "Zr2CuZn6", "space_group": "P-3m1", "property": "plasma frequency and Fermi velocity", "method": {"name": "r²SCAN", "program": "The DFT code and BoltzTraP2 26.3.1", "known_error": "In our tests on 28 metals, its plasma frequencies missed the measured ones by 13% in the median and were mostly too high, most of all in the magnets Fe and FeSn, at 1.7 and 2.6 times the measured."}, "notes": ["BoltzTraP2 interpolated the bands from 162 irreducible k-points. The sums over the Fermi surface are at 300 K, without spin–orbit coupling. The plasma frequency is Drude's, unscreened. All electrons are taken to have one mean free path λ, which isn't calculated. Correlations that make electrons heavier are left out."], "values": {"plasma_frequency_eV": 4.27, "rms_fermi_velocity_1e5_m_per_s": 4.71, "resistivity_times_mean_free_path_1e-16_ohm_m2": 13.4, "lowest_plasma_frequency_eV": 4.2, "highest_plasma_frequency_eV": 4.4, "resistivity_times_mean_free_path_along_best_axis_1e-16_ohm_m2": 12.4, "resistivity_times_mean_free_path_along_worst_axis_1e-16_ohm_m2": 13.9}, "structure": {"cell": {"a": 5.42, "c": 5.534}, "sites": [["Zr", "2d", "1/3", "2/3", 0.1349], ["Cu", "1a", 0, 0, 0], ["Zn", "6i", 0.1758, 0.8242, 0.6746]], "relaxed_in": "r²SCAN", "starting_structure": "a calculated one from the Alexandria database"}, "ground_state": {"method": "r²SCAN", "program": "dft", "energy_above_hull_meV_per_atom": 56, "magnetic_order": "none"}, "notes_on_the_results": {"notes": ["The plasma frequency is 4.20 eV in the ab plane and 4.40 along c, with a root mean square of 4.27. On their own k-mesh, these sums have 0.49 states per eV and atom at the Fermi level.", "The resistivity times λ is 13.9 × 10⁻¹⁶ Ω m² in the ab plane and 12.4 along c, with a harmonic mean of 13.4."]}, "run_times": {"this_property": ["r²SCAN single point with band energies (9 atoms, 448 k-points, bands at 76 k-points): 16 s on 4 vCPUs (AMD EPYC).", "r²SCAN single point with band energies, 2 runs (9 atoms, 448 k-points): 11 s (bands at 162 k-points) and 14 s (bands at 320 k-points) on 16 vCPUs (AMD EPYC).", "BoltzTraP2, band interpolation and Boltzmann transport, 2 runs (9 atoms, 7 bands): 4 s (76 irreducible k-points) and 5 s (162 irreducible k-points) on 4 vCPUs (Intel Xeon).", "Together these used 8.3 vCPU-minutes."]}}